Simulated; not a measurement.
{"material": "amorphous SiO₂/largely crystalline HfO₂ with an oxide layer of 75% Dy and 25% Lu", "family": "dipole layers between amorphous silica and largely crystalline hafnia", "design": {"dopant": "Dy", "codopant": "Lu", "share": 25}, "added_cations_1e14_per_cm2": {"Dy": 5.44, "Lu": 1.81}, "method": "Learned potentials made this structure. NEP89 quenched the two films, and PET-MAD relaxed them, and then, with every mass set to 25 u, melted the middle of the stack at 5000 K, held it at 3200 K for 4.5 ps, cooled it to 1400 K in 9 ps and then to 100 K, and relaxed it. r²SCAN in our DFT code at 500 eV (PAW, Γ point, dipole correction) then relaxed it for up to 12 steps, towards 0.12 eV/Å. Atoms tagged 0 stayed where the potentials put them, and those tagged 2 moved as one body. The undoped stacks' and crystalline oxides' values were calculated beforehand in our DFT code, with the same PAW files. A threshold shift is the vacuum step of a blank, which is the same stack with a layer of HfO₂, less this stack's. The learned potential is poor for open 4f shells, so it melted Y in place of Dy, and only the DFT relaxation tells the two apart. There Dy is trivalent, with its 4f electrons held in the core, so their levels are left out of the gap.", "check_against_measurements": "This method missed its check: for six elements, differences between mean shifts were 0.32 V off, where 0.25 was allowed and predicting no change gives 0.44. That supports a large change's direction, and not its size. The other quantities are unchecked. Measured with Dy alone, in other stacks: about −0.25 V from a 1 nm cap, of which an unknown share reached the interface (Van Elshocht et al., Journal of Vacuum Science and Technology B 27, 209, 2009). No measured shift was compared for Lu.", "limits": "There is no silicon channel, gate metal or fixed charge, and the layer was put at the interface by hand. The potentials have no explicit long-range electrostatics. PET-MAD's energies favour large dipoles more than r²SCAN's do, so it probably exaggerates differences between layers. The slab's free faces can set its gap. The melt's height is fixed by an assumed volume for each oxide, which the added thickness mostly repeats.", "note": "This is one small glass. Its step scatters from glass to glass by 0.6 to 1.2 V, depending on the layer, so only the mean of many is a prediction. A state's shares are as our DFT code divides it among the atoms, and another division would give other shares.", "caution": "Some of these results are doubtful; see the notes after them.", "zero_of_the_shifts": "The blank only adds HfO₂ to HfO₂, which should shift nothing, yet its vacuum step lies 0.26 ± 0.05 V from that of the stack with no layer, for an unknown cause. So the zero of these shifts is unsure by about that much, and those from the blank were mostly more negative than the measured ones.", "threshold_shift_of_all_cells_V": {"mean": -0.38, "standard_error": 0.07, "cells": 128, "mean_from_the_stack_with_no_layer": -0.116}, "r2SCAN": {"vacuum_step_hafnia_less_silica_eV": -0.398, "slab_gap_eV": 4.084, "highest_filled_state_shares": {"O": 0.95, "Si": 0.0, "Hf": 0.05, "Dy": 0.0, "Lu": 0.0}, "lowest_empty_state_shares": {"O": 0.65, "Si": 0.06, "Hf": 0.11, "Dy": 0.14, "Lu": 0.04}, "threshold_shift_V": -0.773, "largest_force_left_eV_per_angstrom": 0.848, "dopants": {"Dy": {"effective_coordination_number": 4.78, "oxygen_bond_angstrom": 2.236, "share_of_its_oxygens_on_Si": 0.29, "share_of_its_oxygens_on_Hf": 0.75}, "Lu": {"effective_coordination_number": 4.71, "oxygen_bond_angstrom": 2.141, "share_of_its_oxygens_on_Si": 0.56, "share_of_its_oxygens_on_Hf": 0.44}}, "Si_O_Si_bridges": 42, "oxygens_on_one_Si": 12, "O_O_bonds": 0}, "structure_from_the_learned_potentials": {"cell_angstrom": [10.5, 10.5, 29.0], "elements": "O O O O O Si Si O O O O O O O Si O O Si O O O Si Si Si Si O O Si O O O Si O Si O O O O O O O Si O O O Si O Si O O Si Si O O Si O Si O O Si Si O O O Si O Si O O Si O Si Hf Hf Hf Hf Hf O O O O Hf O O Hf O Hf Hf Hf O O O O Hf O Hf O O O O O O O O O O O O O O O Hf Hf O Hf O Hf O O O Hf O Hf O O O O Hf O Hf O Hf Hf Hf O O O O O O O O O Hf O Dy O Dy O Lu O O O O O O Dy Dy O Dy Dy O O Lu", "tags": "11101111001111100001111010001011000001101101100001000001001011000110000121212121212221212211122211122221221121121221221211112211111121221221221111111111111111111111", "positions_angstrom": [[5.084, 0.603, 14.569], [2.377, 7.999, 10.607], [2.23, 4.593, 9.941], [6.349, 4.383, 5.682], [2.718, 1.59, 14.38], [4.451, 5.373, 12.883], [2.126, 3.954, 11.439], [7.479, 7.597, 11.403], [3.03, 7.819, 6.034], [0.044, 4.913, 8.412], [9.44, 8.422, 9.786], [6.576, 6.155, 15.811], [3.457, 9.775, 16.84], [5.465, 5.923, 11.746], [3.588, 0.44, 13.732], [4.617, 9.996, 6.203], [5.6, 1.878, 5.688], [1.66, 4.864, 8.469], [2.139, 3.711, 7.436], [0.862, 4.59, 12.202], [7.783, 5.019, 10.902], [6.91, 4.832, 14.894], [2.487, 9.016, 9.38], [7.954, 4.515, 5.946], [6.741, 6.251, 10.838], [3.749, 8.804, 8.383], [10.024, 2.492, 7.368], [2.183, 3.877, 5.816], [6.493, 2.909, 9.83], [4.959, 3.397, 7.762], [8.176, 4.908, 13.936], [7.738, 3.414, 10.67], [3.728, 3.622, 5.386], [8.817, 10.15, 6.082], [9.662, 0.844, 5.351], [1.021, 2.878, 5.22], [1.15, 9.013, 8.381], [4.097, 2.125, 9.905], [6.378, 6.49, 9.27], [2.187, 6.271, 7.874], [7.762, 2.749, 12.142], [3.14, 1.267, 10.859], [5.723, 0.973, 8.161], [6.987, 8.983, 9.218], [10.314, 0.343, 9.882], [6.803, 7.678, 8.233], [1.872, 5.429, 5.407], [10.202, 9.527, 8.865], [5.679, 7.827, 7.064], [3.981, 0.759, 12.175], [5.149, 3.364, 6.134], [10.038, 2.383, 5.74], [9.385, 9.998, 7.584], [8.171, 4.303, 7.562], [5.798, 0.552, 6.579], [2.597, 0.015, 10.032], [9.48, 3.697, 8.31], [8.848, 3.365, 5.2], [8.291, 10.15, 11.381], [4.233, 8.568, 6.869], [8.013, 8.817, 10.48], [9.093, 3.131, 9.793], [7.244, 10.468, 6.199], [8.555, 5.945, 5.43], [9.135, 7.288, 6.149], [1.979, 2.317, 11.31], [5.316, 2.339, 8.912], [8.223, 7.359, 7.508], [0.26, 7.228, 6.327], [1.817, 6.752, 6.362], [8.934, 8.699, 5.348], [9.888, 0.224, 11.438], [0.952, 1.373, 23.364], [5.411, 5.082, 19.664], [3.546, 3.123, 22.279], [4.879, 8.246, 19.677], [8.795, 6.623, 22.256], [8.979, 1.444, 18.021], [2.43, 4.872, 21.983], [6.926, 5.137, 18.192], [7.675, 4.874, 21.971], [2.5, 3.483, 18.579], [4.917, 3.127, 23.752], [7.359, 10.117, 23.789], [6.211, 1.371, 23.375], [8.899, 10.24, 20.037], [3.547, 6.625, 22.276], [7.72, 3.226, 17.973], [8.793, 10.123, 22.255], [2.104, 3.12, 23.8], [6.469, 7.037, 19.685], [6.47, 1.422, 17.68], [9.372, 6.53, 20.091], [6.212, 4.873, 23.372], [10.162, 3.122, 23.731], [0.956, 4.87, 23.366], [6.423, 9.349, 16.925], [8.115, 0.141, 14.592], [9.916, 1.319, 12.653], [4.957, 1.379, 21.793], [4.957, 8.373, 21.792], [7.36, 6.623, 23.786], [2.102, 6.623, 23.792], [4.901, 7.358, 17.716], [7.676, 8.372, 21.968], [10.204, 1.376, 21.774], [3.795, 3.051, 20.167], [6.347, 3.158, 19.593], [10.204, 8.377, 21.776], [1.313, 8.788, 17.993], [3.955, 1.423, 18.083], [6.213, 8.37, 23.37], [6.915, 7.129, 17.606], [7.36, 3.124, 23.788], [0.956, 8.374, 23.363], [3.893, 6.594, 20.189], [3.545, 10.126, 22.275], [4.916, 10.126, 23.747], [2.341, 3.812, 16.521], [2.101, 10.124, 23.796], [2.365, 10.422, 18.56], [6.158, 10.12, 19.552], [5.21, 1.516, 19.666], [3.688, 10.004, 20.047], [10.163, 6.624, 23.73], [4.916, 6.624, 23.752], [1.005, 3.145, 19.98], [5.117, 0.268, 16.595], [0.96, 10.406, 19.957], [9.904, 9.949, 14.096], [4.196, 4.652, 18.164], [10.187, 4.764, 19.641], [8.793, 3.124, 22.256], [10.313, 1.515, 19.631], [2.428, 1.375, 21.981], [10.204, 4.871, 21.778], [9.415, 4.36, 17.732], [2.431, 8.377, 21.982], [4.954, 4.878, 21.793], [8.91, 3.145, 20.049], [10.16, 10.129, 23.729], [7.675, 1.372, 21.977], [1.363, 1.65, 17.99], [7.755, 10.282, 18.311], [0.234, 8.126, 14.368], [6.987, 1.701, 13.935], [1.315, 5.201, 18.53], [1.793, 8.674, 15.871], [8.532, 8.39, 17.984], [9.725, 3.646, 13.097], [10.498, 3.479, 15.007], [2.164, 6.575, 16.012], [0.497, 0.066, 15.545], [0.24, 9.546, 12.196], [2.937, 9.451, 13.875], [3.546, 4.201, 12.214], [4.051, 5.719, 16.258], [10.243, 8.468, 19.519], [3.511, 6.502, 13.512], [0.58, 5.144, 16.372], [1.884, 7.877, 12.648], [5.378, 4.688, 14.127], [7.039, 3.398, 15.761], [1.292, 2.037, 15.759]]}, "structure_after_r2SCAN": {"cell_angstrom": [10.5, 10.5, 29.0], "elements": "O O O O O Si Si O O O O O O O Si O O Si O O O Si Si Si Si O O Si O O O Si O Si O O O O O O O Si O O O Si O Si O O Si Si O O Si O Si O O Si Si O O O Si O Si O O Si O Si Hf Hf Hf Hf Hf O O O O Hf O O Hf O Hf Hf Hf O O O O Hf O Hf O O O O O O O O O O O O O O O Hf Hf O Hf O Hf O O O Hf O Hf O O O O Hf O Hf O Hf Hf Hf O O O O O O O O O Hf O Dy O Dy O Lu O O O O O O Dy Dy O Dy Dy O O Lu", "tags": "11101111001111100001111010001011000001101101100001000001001011000110000121212121212221212211122211122221221121121221221211112211111121221221221111111111111111111111", "positions_angstrom": [[5.476, 0.104, 14.15], [2.362, 7.85, 10.555], [2.284, 4.567, 9.902], [6.349, 4.383, 5.682], [3.331, 0.879, 14.849], [4.661, 5.202, 12.664], [2.279, 3.925, 11.387], [7.518, 7.498, 11.358], [3.03, 7.819, 6.034], [0.044, 4.913, 8.412], [9.426, 8.398, 9.746], [6.88, 6.086, 15.326], [3.608, 9.304, 17.179], [5.352, 6.012, 11.471], [3.926, -0.013, 13.581], [4.617, 9.996, 6.203], [5.6, 1.878, 5.688], [1.66, 4.864, 8.469], [2.139, 3.711, 7.436], [1.151, 4.706, 12.234], [7.706, 4.922, 10.926], [7.222, 4.741, 14.5], [2.473, 8.937, 9.39], [7.954, 4.515, 5.946], [6.755, 6.199, 10.738], [3.749, 8.804, 8.383], [10.024, 2.492, 7.368], [2.183, 3.877, 5.816], [6.437, 2.843, 9.866], [4.959, 3.397, 7.762], [8.628, 4.87, 13.743], [7.708, 3.323, 10.675], [3.728, 3.622, 5.386], [8.817, 10.15, 6.082], [9.662, 0.844, 5.351], [1.021, 2.878, 5.22], [1.15, 9.013, 8.381], [4.004, 2.05, 9.836], [6.441, 6.415, 9.171], [2.187, 6.271, 7.874], [7.85, 2.61, 12.102], [3.074, 1.208, 10.833], [5.723, 0.973, 8.161], [6.954, 8.956, 9.245], [10.302, 0.292, 9.925], [6.803, 7.678, 8.233], [1.872, 5.429, 5.407], [10.202, 9.527, 8.865], [5.679, 7.827, 7.064], [3.895, 0.71, 12.146], [5.149, 3.364, 6.134], [10.038, 2.383, 5.74], [9.385, 9.998, 7.584], [8.171, 4.303, 7.562], [5.798, 0.552, 6.579], [2.532, -0.077, 10.076], [9.48, 3.697, 8.31], [8.848, 3.365, 5.2], [8.282, 10.047, 11.428], [4.233, 8.568, 6.869], [8.011, 8.753, 10.476], [9.09, 3.127, 9.792], [7.244, 10.468, 6.199], [8.555, 5.945, 5.43], [9.135, 7.288, 6.149], [1.938, 2.306, 11.314], [5.272, 2.318, 8.911], [8.223, 7.359, 7.508], [0.26, 7.228, 6.327], [1.817, 6.752, 6.362], [8.934, 8.699, 5.348], [9.896, 0.059, 11.476], [0.633, 1.389, 22.852], [5.193, 5.226, 19.163], [3.227, 3.14, 21.768], [4.502, 8.33, 18.942], [8.476, 6.639, 21.744], [8.724, 1.434, 17.532], [2.111, 4.888, 21.472], [6.726, 5.139, 17.778], [7.356, 4.89, 21.46], [2.227, 3.44, 18.151], [4.598, 3.144, 23.241], [7.04, 10.134, 23.278], [5.892, 1.388, 22.864], [8.59, 10.24, 19.522], [3.228, 6.641, 21.765], [7.503, 3.216, 17.584], [8.474, 10.139, 21.743], [1.784, 3.137, 23.289], [6.154, 7.22, 19.087], [6.254, 1.414, 16.97], [9.066, 6.521, 19.568], [5.893, 4.889, 22.861], [9.842, 3.139, 23.219], [0.637, 4.887, 22.854], [6.181, 9.196, 16.526], [8.393, -0.208, 14.75], [9.956, 1.182, 12.629], [4.637, 1.396, 21.282], [4.638, 8.39, 21.281], [7.041, 6.64, 23.275], [1.783, 6.64, 23.281], [4.701, 7.008, 17.051], [7.357, 8.389, 21.457], [9.885, 1.393, 21.263], [3.391, 2.896, 19.714], [6.012, 3.141, 19.093], [9.885, 8.393, 21.264], [1.122, 8.723, 17.637], [3.643, 1.393, 17.584], [5.894, 8.387, 22.859], [6.752, 7.15, 17.047], [7.041, 3.14, 23.277], [0.636, 8.39, 22.852], [3.62, 6.672, 19.622], [3.226, 10.142, 21.764], [4.597, 10.142, 23.236], [2.256, 3.646, 16.048], [1.782, 10.14, 23.285], [2.06, 10.427, 18.197], [5.851, 10.201, 18.959], [4.89, 1.526, 19.24], [3.409, 10.101, 19.656], [9.844, 6.64, 23.219], [4.597, 6.641, 23.241], [0.684, 3.138, 19.514], [4.828, 0.203, 16.264], [0.652, 10.398, 19.545], [10.053, 9.498, 14.105], [3.952, 4.519, 17.818], [9.928, 4.781, 19.116], [8.474, 3.14, 21.744], [10.008, 1.509, 19.164], [2.109, 1.392, 21.469], [9.885, 4.888, 21.266], [9.185, 4.361, 17.222], [2.112, 8.393, 21.471], [4.635, 4.894, 21.281], [8.601, 3.17, 19.514], [9.841, 10.145, 23.218], [7.356, 1.389, 21.466], [1.065, 1.618, 17.538], [7.527, 10.253, 17.756], [0.372, 7.692, 14.291], [7.333, 1.378, 13.969], [1.063, 5.138, 17.984], [2.11, 8.353, 15.761], [8.386, 8.409, 17.457], [9.905, 3.474, 12.766], [10.546, 3.11, 14.63], [2.086, 6.28, 15.639], [0.884, -0.281, 15.263], [0.227, 9.328, 12.165], [3.172, 9.059, 13.658], [3.769, 3.999, 12.02], [3.921, 5.348, 15.798], [9.959, 8.455, 19.049], [3.682, 6.149, 13.477], [0.36, 4.974, 15.82], [1.938, 7.42, 12.585], [5.794, 4.516, 13.619], [7.221, 3.313, 15.354], [1.408, 1.786, 15.419]]}, "notes_on_the_results": {"known_limit": "Where our DFT code holds a lanthanide's 4f shell in the core, it uses pslibrary's PAW files with an added f projector. That projector was set by agreement with VASP, so a repeat in VASP isn't wholly independent. "}, "run_times": ["melt and quench of 2 cells with the learned potential PET-MAD, 64 runs (164 atoms): 1,991 to 6,834 s each on 4 vCPUs (AMD EPYC, Intel Xeon).", "r²SCAN relaxation in our DFT code, 128 runs (164 atoms): 151 to 884 s each on 16 vCPUs (AMD EPYC, Intel Xeon).", "HSE06 single point in our DFT code, 4 runs (164 atoms): 485 to 964 s each on 16 vCPUs (AMD EPYC, Intel Xeon)."]}